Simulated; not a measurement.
{"formula": "ZnS", "space_group": "P3m1", "property": "spin–orbit splittings at the band edges", "method": {"name": "r²SCAN with spin–orbit coupling", "program": "dft", "known_error": "In our tests on 11 semiconductors with no atom heavier than tellurium, r²SCAN's split-off energies were typically 5% under the measured ones (in Carrier and Wei, arXiv:cond-mat/0403409), while its gaps are usually too narrow, and its spin splittings have had only one test against measurement (Sakano et al., arXiv:1205.3005)."}, "notes": ["The bands, and so the gap, were made self-consistent with spin–orbit coupling, with no atom moved.", "The remaining notes are on the crystal's structure and ground state.", "The gap in r²SCAN is typically 20 to 30% too narrow, by our tests."], "values": {"r²SCAN_gap_without_the_coupling_eV": 2.73, "r²SCAN_gap_with_the_coupling_eV": 2.71, "valence_top_at": "Γ", "conduction_bottom_at": "Γ", "valence_spin_splitting_meV": 0, "valence_spin_splitting_coefficient_α_eV_Å": "under 0.05", "conduction_spin_splitting_meV": 0, "conduction_spin_splitting_coefficient_α_eV_Å": "under 0.05"}, "measured": ["Measured on ZnS (β, F-43m): band gap 3.6 eV (0 K).", "Measured on ZnS (phase not stated): band gap 3.7 eV (bulk).", "Measured on ZnS (β, F-43m): band gap 3.54 eV (300 K)."], "structure": {"cell": {"a": 3.809, "c": 43.626}, "sites": [["Zn", "1a", 0, 0, 0], ["Zn", "1a", 0, 0, 0.143], ["Zn", "1a", 0, 0, 0.286], ["Zn", "1a", 0, 0, 0.5715], ["Zn", "1a", 0, 0, 0.7144], ["Zn", "1b", "1/3", "2/3", 0.0714], ["Zn", "1b", "1/3", "2/3", 0.2145], ["Zn", "1b", "1/3", "2/3", 0.4287], ["Zn", "1b", "1/3", "2/3", 0.643], ["Zn", "1b", "1/3", "2/3", 0.8572], ["Zn", "1c", "2/3", "1/3", 0.3573], ["Zn", "1c", "2/3", "1/3", 0.5002], ["Zn", "1c", "2/3", "1/3", 0.7858], ["Zn", "1c", "2/3", "1/3", 0.9287], ["S", "1a", 0, 0, 0.0535], ["S", "1a", 0, 0, 0.1966], ["S", "1a", 0, 0, 0.3395], ["S", "1a", 0, 0, 0.625], ["S", "1a", 0, 0, 0.7679], ["S", "1b", "1/3", "2/3", 0.125], ["S", "1b", "1/3", "2/3", 0.2681], ["S", "1b", "1/3", "2/3", 0.4823], ["S", "1b", "1/3", "2/3", 0.6966], ["S", "1b", "1/3", "2/3", 0.9108], ["S", "1c", "2/3", "1/3", 0.4108], ["S", "1c", "2/3", "1/3", 0.5537], ["S", "1c", "2/3", "1/3", 0.8393], ["S", "1c", "2/3", "1/3", 0.9822]], "relaxed_in": "r²SCAN", "starting_structure": "a calculated one from the Materials Project"}, "ground_state": {"method": "r²SCAN", "program": "dft", "energy_above_hull_meV_per_atom": 0, "magnetic_order": "none"}, "notes_on_the_results": {"notes": ["Without the coupling, neither edge is a threefold level that lies clear of the other bands, so no split-off energy is given.", "Spins at the valence edge: the band's two branches lie within 1 meV of each other. Near Γ they have no splitting that is linear in k, or one with a coefficient under 0.05 eV Å.", "Spins at the conduction edge: the band's two branches lie within 1 meV of each other. Near Γ they have no splitting that is linear in k, or one with a coefficient under 0.05 eV Å."]}, "run_times": {"this_property": ["r²SCAN+SOC single point with band energies (28 atoms, 36 k-points, with a search for the band edges): 17 min on 16 vCPUs (Intel Xeon)."]}}